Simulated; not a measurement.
{"formula": "Hf2Cr3Al", "space_group": "R-3m", "property": "magnetic moments under pressure", "method": {"name": "r²SCAN, from cells of slightly less and more volume with the shape and atoms relaxed, at 0 K", "program": "dft", "known_error": "In our tests of r²SCAN on three strongly magnetic metals, the net moment's fall with pressure was within 12% of the measured one in two of them, but three times too small in YFe₂, and in 29 crystals whose d ln m/d ln V was 1 or more, another meta-GGA found no magnetic order in half, and typically differed by a factor of two in the rest."}, "notes": ["r²SCAN can give V, Cr or Mn moments that are too large, or that the real metal lacks, and may then make it far too soft. In one test, on ten metals in which a third or more of the atoms were of those elements and had at least 1 μB, three bulk moduli were 24 to 43% below the measured ones, and the rest within 18%.", "The values leave out spin–orbit coupling.", "The remaining notes are on the crystal's structure and ground state.", "r²SCAN puts the magnetic metals Cr, Fe and Co too low in energy beside many of their compounds, so one that has been made can seem unstable, most of all where that element is among its competing phases.", "A non-collinear magnetic order, of which none was calculated, may be lower.", "r²SCAN can give a metal moments that are too large, or that the real one lacks, and can choose the wrong order.", "r²SCAN's large moments on Cr made several metals' volumes over 5% too large in our tests."], "caution": "The crystal's structure or ground state is in some doubt; see the notes after the results.", "values": {"log_moment_slope_with_log_volume": 1.95, "hydrostatic_bulk_modulus_GPa": 90.5}, "structure": {"cell": {"a": 5.195, "c": 12.933}, "sites": [["Hf", "6c", 0, 0, 0.3787], ["Cr", "9d", 0.5, 0, 0.5], ["Al", "3a", 0, 0, 0]], "relaxed_in": "r²SCAN", "starting_structure": "a calculated one from the Alexandria database"}, "ground_state": {"method": "r²SCAN", "program": "dft", "energy_above_hull_meV_per_atom": 115, "magnetic_order": "antiferromagnetic"}, "notes_on_the_results": {"notes": ["With 2% less and more volume (steps of 0.02 in ln V), and the shape and atoms relaxed, in the same magnetic order, the pressure changes by +1.84 and −1.78 GPa, which is a bulk modulus of 90.5 GPa. Each 1% of volume changes a by 0.39% and c by 0.22%.", "The integral of the spin density's size, which is 1.68 μB per atom, changes by −4.09% when squeezed and by +3.70% when stretched, so d ln m/d ln V is 1.95.", "The remaining notes are on the crystal's structure and ground state.", "In its magnetic order, a distortion strains the crystal by up to 1.8% and shifts atoms by up to 0.08 Å, which is averaged out in the structure that is given."]}, "run_times": {"this_property": ["r²SCAN relaxation in a fixed cell, 9 runs (12 atoms, 480 k-points, spin-polarised): from 79 s (2 steps) to 4.5 min (5 steps) on 16 vCPUs (Intel Xeon), summing to 21 min."]}}